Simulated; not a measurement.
{"formula": "Ca2Pt3Si5", "space_group": "Ibam", "property": "optical response and colour of a metal", "method": {"name": "r²SCAN", "program": "dft", "known_error": "In our tests on 21 metals, its reflectance near 633 nm missed the measured one by 4 percentage points in the median, but by 19 to 28 in copper, TiN and AuAl₂, and in an earlier test by 38 in VN."}, "notes": ["The spectrum is that of independent particles, without local fields or spin–orbit coupling. The free electrons' damping isn't calculated, but taken as 0.1 eV. The transitions between bands are smeared by 0.1 eV, and their lifetimes, which would smooth peaks and dips, are left out.", "A reflectance is a flat surface's at normal incidence, and the colour is that of its mirror reflection in daylight. They and ε are means over polarisations. The film is free-standing and has that mean ε, and the sunlight is AM1.5G. The sphere is far smaller than the wavelength, and a value for a range is a mean over photon energy.", "The lowest plasmon is taken as the first energy at which ε₁ rises through zero with an ε₂ under 2, or under 5 if that zero is sharp. The strongest peak of energy loss can lie far higher. Over 8 eV ε₁ often grazes zero, so the plasmon can be many eV wide, and another zero could have counted. Its energy hasn't been tested against measurement."], "values": {"unscreened_plasma_energy_of_free_electrons_eV": 3.45, "least_unscreened_plasma_energy_over_polarisations_eV": 3.02, "polarisation_of_plasmon_and_onset": "along c", "lowest_plasmon_eV": 17.45, "interband_onset_eV": null, "reflectance_percent": {"450 nm": 42, "550 nm": 43, "633 nm": 50, "650 nm": 52}, "permittivity_at_633_nm": {"ε1": -2.0, "ε2": 13}, "interband_ε2": {"0.5 eV": 85, "0.75 eV": 46, "1 eV": 32, "1.25 eV": 26, "1.5 eV": 18, "2 eV": 12, "3 eV": 11, "5 eV": 8.2}, "plasmonic_quality_−ε1/ε2_at_633_nm": 0.15, "colour_CIELAB": {"L*": 72, "a*": 5, "b*": 3, "C*": 6}, "sunlight_absorbed_by_an_opaque_piece_percent": 44, "daylight_through_a_10_nm_film_percent": 36, "width_of_hyperbolic_range_eV": 0.0, "absorption_of_a_small_sphere_in_water_um2_per_um3": {"400 to 700 nm": 18, "700 to 1350 nm": 6.6}, "mean_interband_ε2_from_800_to_2500_nm": 37}, "structure": {"cell": {"a": 10.043, "b": 11.529, "c": 5.941}, "sites": [["Ca", "8j", 0.2332, 0.3709, 0], ["Pt", "4a", 0, 0, 0.25], ["Pt", "8j", 0.1152, 0.6361, 0], ["Si", "4b", 0.5, 0, 0.25], ["Si", "8g", 0, 0.23, 0.25], ["Si", "8j", 0.1497, 0.1115, 0]], "relaxed_in": "r²SCAN", "starting_structure": "a calculated one from the Materials Project"}, "ground_state": {"method": "r²SCAN", "program": "dft", "energy_above_hull_meV_per_atom": 0, "magnetic_order": "none"}, "notes_on_the_results": {"notes": ["The free electrons' plasma energy is 3.45 eV (3.0 along a, 3.4 along b and 3.9 along c). The plasmon is given for light polarised along c, where the crystal conducts best. That polarisation's ε₁ first rises through zero at 2.31 eV, but with an ε₂ of 12 that is too damped to count as a plasmon. The lowest zero that is sharp, or has little loss, is the plasmon at 17.45 eV.", "For light polarised along c, the ε₂ of the transitions between bands is already over 1 at 0.3 eV, the lowest energy that is looked at, so no onset is given. A clear window, in which it stays under 1 just above the plasmon, is looked for only where the plasmon lies under 5 eV.", "At 633 nm, depending on the polarisation, it reflects 49% along a, 50% along b and 52% along c, a contrast of 3 points.", "The absorption of a small sphere of it in water has no strong, clear peak between 0.5 and 5 eV, but rises to 56 μm² per μm³ by 5 eV. The sphere's plasmon needs ε₁ near −3.5 and a small ε₂.", "From 3.73 eV to 5.35 eV, ε₁ is negative for one polarisation and positive for another, and that is the widest of several such stretches. But to count as hyperbolic it has to be larger in size than ε₂ in both, and no such range is 0.05 eV wide. Within that stretch it comes nearest at 4.07 eV, where ε is 0.80 + 10i along a, 1.7 + 11i along b and −1.4 + 9.5i along c."]}, "run_times": {"this_property": ["r²SCAN single point with independent-particle optics (20 atoms, 180 k-points, 90-point k-mesh for the optics, 248 bands, k·p interpolation between the k-points): 61 s on 16 vCPUs (AMD EPYC)."]}}